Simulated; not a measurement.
{"formula": "Eu5Pb3", "space_group": "I4/mcm", "property": "altermagnetism and spin splitting", "method": {"name": "r²SCAN", "program": "dft", "known_error": "Its classing of a given order agreed with a second analysis for all 137 antiferromagnets in our tests, so it is as sure as the calculated order and structure."}, "notes": ["These values belong to the calculated collinear order, which may well not be the real one, and another order would have others.", "The values leave out spin–orbit coupling.", "The remaining notes are on the crystal's structure and ground state.", "r²SCAN puts Eu's filled 4f levels too high, which narrows the gap of a compound of divalent Eu or closes it, and its volume can be 5% too small.", "r²SCAN can choose the wrong magnetic order in a metal."], "caution": "The crystal's structure or ground state is in some doubt; see the notes after the results.", "values": {"is_altermagnet": false, "largest_spin_moment_within_a_sphere_μB": 6.96, "best_other_order_less_best_altermagnet_meV_per_magnetic_atom": -28}, "structure": {"cell": {"a": 12.92, "c": 6.461}, "sites": [["Eu", "4b", 0, 0.5, 0.25], ["Eu", "16k", 0.0848, 0.2175, 0], ["Pb", "4a", 0, 0, 0.25], ["Pb", "8h", 0.1585, 0.6585, 0]], "relaxed_in": "r²SCAN", "starting_structure": "a measured one from the Crystallography Open Database"}, "ground_state": {"method": "r²SCAN", "program": "dft", "energy_above_hull_meV_per_atom": 0, "magnetic_order": "antiferromagnetic"}, "notes_on_the_results": {"notes": ["In the calculated order, spins are parallel out to 3.90 Å, and opposed in all of the Eu2–Eu2 pairs at 4.04 Å and in none of the Eu1–Eu2 pairs at 4.14 Å. An element's sites are numbered as they come in the structure. The real crystal's pattern can be another.", "It isn't an altermagnet, since a translation takes one spin's atoms to the other's, which makes the two spins' bands the same at every k-point. Of the orders that were searched, the best altermagnet lies 28 meV per Eu higher. That compares the best order of each sort on the structure and k-points of the search's rougher runs, and so leaves out what each gains by relaxing.", "The remaining notes are on the crystal's structure and ground state.", "Learned potentials relaxed some other structures of this formula and put them higher, and DFT didn't calculate them, so one may still be lower.", "Spin–orbit coupling takes the ground state's density of states at the Fermi level from 1.47 to 2.06 per eV per atom. So large a change may come from a sharp peak, and is then unreliable."]}}